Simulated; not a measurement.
{"formula": "CaCO3", "space_group": "R-3c", "property": "the elastic constants, and the bulk, shear and Young's moduli", "method": {"name": "small strains, starting from the crystal as relaxed in vdW-DF2", "program": "VASP 6.6.1", "run_in": "vdW-DF2", "as_run": ["VASP strained the relaxed crystal, in vdW-DF2."], "by_quantity": ["bulk modulus: vdW-DF2, Hill's mean"], "in_general": "The cell is strained slightly along each independent direction, its atoms are relaxed, and the elastic constants are read from the stresses, in the ground state's own method and magnetic order. The moduli are Hill's means for a dense polycrystal at 0 K. They say how a perfect crystal gives at first, and nothing of when it yields or breaks. Our DFT code, VASP or ABINIT gives the forces and stresses, and our own scripts fit the constants to them. Outside our DFT code they also relax the atoms, and they correct VASP's stress for its cutoff."}, "notes": ["VASP strained the relaxed crystal, in vdW-DF2."], "values": {"bulk_modulus_in_GPa": 77, "shear_modulus_in_GPa": 33, "Young's_modulus_in_GPa": 88}, "structure": {"cell": {"a": 5.083, "c": 17.189}, "sites": [["Ca", "6b", 0, 0, 0], ["C", "6a", 0, 0, 0.25], ["O", "18e", 0.2565, 0, 0.25]], "relaxed_in": "vdW-DF2", "starting_structure": "a measured one from the Crystallography Open Database"}, "notes_on_the_results": {"notes": ["Elastic constants in GPa (atoms relaxed under strains of about 1%, x along a and y in the plane of a and b): C₁₁ = 153, C₁₂ = 58.5, C₁₃ = 54.8, C₃₃ = 85.4, C₄₄ = 34.1, C₁₄ = 19.4.", "A polycrystal, by Hill's mean: bulk modulus 77.3 GPa, shear modulus 33.4 GPa, Young's modulus 87.7 GPa, Poisson's ratio 0.31."]}, "run_times": {"this_calculation": ["The learned potential PET-OMat, finite-difference Hessian to precondition DFT's relaxation, 5 runs (10 atoms): 9 to 15 s each on 4 vCPUs (Intel Xeon), summing to 55 s.", "VASP, vdW-DF2 relaxation in a fixed cell for the elastic constants, 5 runs (10 atoms, 196 k-points): from 50 s (1 step) to 6.2 min (4 steps) on 16 vCPUs, summing to 19 min.", "Together these used 5.2 vCPU-hours."]}}